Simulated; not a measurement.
{"formula": "Ag2FeSiS4", "space_group": "Pc", "property": "lattice thermal conductivity", "of": {"temperature_K": 300}, "method": {"name": "the phonons' Boltzmann equation with three-phonon, four-phonon and isotope scattering but none by spins, and wave-like tunnelling between branches, on forces from r²SCAN", "program": "The DFT code, phono3py 4.13 and FourPhonon 1.3, with our own scripts for the force constants", "known_error": "In our test of r²SCAN near 300 K on 7 crystals with such strongly damped phonons, it was typically a factor of 1.4 from the measured value, and mostly too low. None of those was a metal or a magnet, or held hydrogen."}, "notes": ["The crystal is taken as perfectly ordered, and any mixing of its elements on one kind of site, as in a solid solution, would usually lower the conductivity, and greatly if their masses differ widely.", "The conductivity is a mean over directions, for the perfect lattice as it is at 0 K, whether or not that survives to this temperature.", "The force constants were fitted to the forces in 70 randomly displaced supercells, with Born charges found by perturbation theory with PBEsol+U, on the crystal as relaxed in that, with a U of 3.5 eV on Fe.", "The forces are those of the antiferromagnetic state that was calculated, at 0 K. Heat that the spins carry is left out, and so is their scattering of phonons. That scattering would lower the lattice's part, above all where the spins are disordered. In our test at 300 K, MnF₂, MnO and MnTe, and NiO and Fe₂O₃ with a U, came out at 0.7 to 1.4 times their measured conductivities, but Cr₂O₃ at 3.4 times.", "The strongest bonds set the cubic forces' share, which says little of a loosely held atom.", "The carriers' medians are weighted by the heat that each mode carries, and that of the free path needn't be the product of the other two. These medians follow whichever modes still carry the heat, so more scattering can raise them.", "Branches are counted from the lowest at each wavevector.", "The phonons' mesh has 405 wavevectors, and a listed mode's share of the heat is that of all its equivalent wavevectors together. The modes nearest Γ also stand for the longer waves that the mesh misses, so their shares, and those of the lowest frequencies, depend on the mesh. The four-phonon rates are sampled at random, so the lifetime and share of a mode that is scattered mostly that way can be far off.", "Tunnelling between branches is in the conductivity, and is left out of the shares of the heat and of the medians.", "The grains' walls are taken to scatter every phonon. The values by axis within one grain have the bulk crystal's tunnelling.", "An element's sites are numbered in the order in which the structure lists them.", "The heat capacity and the diffusivity too are the vibrations' alone.", "Wavevectors q are in the reciprocal axes of the conventional cell.", "The remaining notes are on the crystal's structure and ground state.", "r²SCAN can choose the wrong magnetic order, or give one to a crystal that really has none."], "caution": "Some of these results are doubtful; see the notes after them.", "values": {"conductivity_W_per_m_K": 0.62, "conductivity_by_axis_W_per_m_K": {"a": 0.69, "b": 0.55, "c": 0.66}, "principal_conductivities_W_per_m_K": [0.55, 0.61, 0.69], "isotopically_pure_conductivity_W_per_m_K": 0.62, "conductivity_in_100_nm_grains_W_per_m_K": 0.49, "conductivity_by_axis_within_one_100_nm_grain_W_per_m_K": {"a": 0.55, "b": 0.45, "c": 0.51}, "frequency_below_which_heat_is_carried_in_100_nm_grains_cm-1": {"50%": 27, "90%": 125}, "percent_of_heat_by_the_lowest_three_branches_in_100_nm_grains": 67, "lattice_thermal_diffusivity_mm2_per_s": 0.35, "isochoric_heat_capacity_MJ_per_m3_K": 1.77, "heat_carriers": {"median_free_path_nm": 25, "median_speed_km_per_s": 1.7, "median_lifetime_ps": 15, "percent_of_heat_capacity_that_carries_half_the_heat": 0.28}, "frequency_below_which_heat_is_carried_cm-1": {"50%": 23, "90%": 116}, "percent_of_heat_by_frequency_cm-1": {"0 to 25": 56, "25 to 50": 25, "50 to 75": 6, "75 to 100": 1, "100 to 125": 5, "125 to 150": 1, "150 to 175": 0, "175 to 200": 1, "200 to 225": 0, "225 to 250": 0, "over 250": 5}, "percent_of_heat_by_branch": {"1": 27, "2": 41, "3": 8, "4": 1, "5": 2, "6": 2, "7 to 48": 19}, "modes_that_carry_the_most_heat": [{"branch": 2, "at": "q = (1/9, 0, 0)", "equivalent_wavevectors": 2, "frequency_cm-1": 18, "speed_km_per_s": 2.2, "lifetime_ps": 48, "percent_of_heat": 6.2}, {"branch": 2, "at": "q = (1/9, 0, −1/5)", "equivalent_wavevectors": 2, "frequency_cm-1": 16, "speed_km_per_s": 2.3, "lifetime_ps": 42, "percent_of_heat": 5.5}, {"branch": 2, "at": "q = (0, 1/9, 1/5)", "equivalent_wavevectors": 4, "frequency_cm-1": 20, "speed_km_per_s": 1.7, "lifetime_ps": 34, "percent_of_heat": 4.2}, {"branch": 3, "at": "q = (0, 1/9, 0)", "equivalent_wavevectors": 2, "frequency_cm-1": 24, "speed_km_per_s": 3.8, "lifetime_ps": 15, "percent_of_heat": 4.1}, {"branch": 1, "at": "q = (1/9, 0, −1/5)", "equivalent_wavevectors": 2, "frequency_cm-1": 13, "speed_km_per_s": 1.8, "lifetime_ps": 50, "percent_of_heat": 3.9}, {"branch": 2, "at": "q = (0, 0, 1/5)", "equivalent_wavevectors": 2, "frequency_cm-1": 18, "speed_km_per_s": 1.9, "lifetime_ps": 40, "percent_of_heat": 3.6}, {"branch": 2, "at": "q = (0, 1/9, 0)", "equivalent_wavevectors": 2, "frequency_cm-1": 11, "speed_km_per_s": 1.9, "lifetime_ps": 49, "percent_of_heat": 3.4}, {"branch": 2, "at": "q = (1/9, 1/9, 0)", "equivalent_wavevectors": 4, "frequency_cm-1": 20, "speed_km_per_s": 2.0, "lifetime_ps": 20, "percent_of_heat": 3.3}], "heat_capacity_weighted_anharmonic_linewidth_percent_of_frequency": 4.4, "cubic_forces_at_classical_thermal_displacements_percent_of_harmonic": 21, "four_phonon_percent_of_heat_carrying_phonons_scattering": 24, "tunnelling_percent_of_conductivity": 23}, "structure": {"cell": {"a": 6.437, "b": 6.606, "c": 10.09, "beta": 129.03}, "sites": [["Ag", "2a", 0, 0.1491, 0], ["Ag", "2a", 0.2367, 0.3215, 0.7456], ["Fe", "2a", 0.7462, 0.3177, 0.2402], ["Si", "2a", 0.5014, 0.1857, 0.4941], ["S", "2a", 0.153, 0.1982, 0.4773], ["S", "2a", 0.4119, 0.3169, 0.2699], ["S", "2a", 0.6131, 0.1238, 0.0068], ["S", "2a", 0.8217, 0.3407, 0.7207]], "relaxed_in": "r²SCAN", "starting_structure": "a calculated one from the Materials Project"}, "ground_state": {"method": "r²SCAN", "program": "dft", "energy_above_hull_meV_per_atom": 6, "magnetic_order": "antiferromagnetic"}, "notes_on_the_results": {"notes": ["The direction of the lowest principal value lies along b.", "The conductivity would be 30% higher without four-phonon scattering, and unchanged in the relaxation-time approximation.", "Our own correction for the longest sound waves, which phono3py's mesh samples poorly, gives 16% of the conductivity.", "Tunnelling isn't calculated again for the mean values without four-phonon scattering, with one isotope of each element and in grains, but is held at 0.14 W/(m K).", "By the fitted force constants, the lowest optical mode at Γ is 34 cm⁻¹, with 84% of its kinetic energy on Ag (75% on Ag1) and 13% on S; and the lowest mode of the waves that double the cell, at q = (0, 0, 1/2), is 31 cm⁻¹, with 73% of its kinetic energy on Ag (38% on Ag1 and 35% on Ag2) and 17% on S. Under 40 cm⁻¹ the fit can be off by tens of cm⁻¹, and can hide a weak instability.", "At 300 K its phonons are strongly damped. Heat then also shifts their frequencies, which is left out, and can change the value by a third or more.", "A separate calculation of its harmonic spectrum, by frozen waves, found no imaginary mode at its own wavevectors.", "The remaining notes are on the crystal's structure and ground state.", "Without a U, the gap in r²SCAN of a compound with moments on an open d shell can be several times too narrow."]}, "run_times": {"this_property": ["Drawing of randomly displaced supercells: 3 s on 4 vCPUs (Intel Xeon).", "r²SCAN single point, 74 runs (spin-polarised): from 51 s (128 atoms, 2 k-points) to 5.5 min (160 atoms, 2×2×2 k-mesh) on 16 vCPUs (AMD EPYC), summing to 2.3 h.", "PBEsol+U single point, 2 runs (32 atoms, 18 k-points, spin-polarised): 94 s to 2.2 min each on 4 vCPUs (AMD EPYC).", "PBEsol+U single point (32 atoms, 60 k-points, spin-polarised): 47 s on 16 vCPUs (AMD EPYC).", "PBEsol+U search for the lowest filling of the orbitals (32 atoms, 9 k-points, spin-polarised, light settings): 5.8 min on 4 vCPUs (AMD EPYC).", "PBEsol+U relaxation (32 atoms, 18 k-points, spin-polarised, 5 steps): 47 s on 16 vCPUs (AMD EPYC).", "PBEsol+U single point with band energies, 2 runs (32 atoms, 60 k-points, spin-polarised): 90 s (bands at 55 k-points) and 2.3 min (bands at 31 k-points) on 16 vCPUs (AMD EPYC).", "PBEsol+U DFPT permittivity and Born charges with their ground state (32 atoms, 24 k-points, 192-point k-mesh for the field's response in a reduced basis, spin-polarised): 21 min on 32 vCPUs (Intel Xeon).", "phono3py and FourPhonon, phonon Boltzmann transport with three-phonon scattering and randomly sampled four-phonon processes, after a fit of force constants to given forces (16 atoms, 405 three-phonon q-points): 5.5 min on 16 vCPUs (AMD EPYC).", "Together these used 51 vCPU-hours."]}}